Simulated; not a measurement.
{"formula": "TlCu(SeO4)2", "space_group": "R-3", "property": "effective masses", "method": {"name": "r²SCAN without spin–orbit coupling or phonons, as the bare bands' conductivity masses, averaged over each edge's carriers at 300 K", "program": "The DFT code and BoltzTraP2 26.3.1"}, "notes": ["A carrier's mass is the harmonic mean over directions.", "The distance to the next band is the least at one k-point, among the states within 0.1 eV of the edge.", "A density-of-states mass is that of one band with both spins which would hold as many carriers.", "The moments are held in their order, which a real crystal may have lost at 300 K. Another order, even of nearly the same energy, can halve or double a heavy mass.", "Coordinates of k are in the reciprocal axes of the conventional cell.", "The remaining notes are on the crystal's structure and ground state.", "r²SCAN binds monovalent Cu in oxides too weakly against divalent Cu and the metal, by about 0.1 eV for each Cu atom in our test against measurement. So it makes Cu₂O unstable against CuO and Cu, though the real one is stable.", "r²SCAN can choose the wrong magnetic order, or give one to a crystal that really has none."], "caution": "Some of these results are doubtful; see the notes after them.", "values": {"electron_mass_mₑ": 4.9, "electron_masses_by_direction_mₑ": {"in the ab plane": 4.0, "along c": 8.8}, "electron_density_of_states_mass_mₑ": 9.1, "effective_density_of_conduction_states_at_300_K_per_cm3": 6.9e+20, "conduction_bottom_at": "near k = (0.39, −0.09, 0.78)", "distance_to_the_next_conduction_band_of_its_spin_eV": 0.07, "distance_to_the_conduction_bottom_of_the_other_spin_eV": 3.13, "hole_mass_mₑ": 3.1, "hole_masses_by_direction_mₑ": {"in the ab plane": 2.5, "along c": 6.9}, "hole_density_of_states_mass_mₑ": 7.5, "effective_density_of_valence_states_at_300_K_per_cm3": 5.1e+20, "valence_top_at": "zone-boundary point k = (0.5, 0, 0.5)", "distance_to_the_next_valence_band_of_its_spin_eV": 0.46, "distance_to_the_valence_top_of_the_other_spin_eV": 0.06}, "structure": {"cell": {"a": 4.888, "c": 25.57}, "sites": [["Tl", "3a", 0, 0, 0], ["Cu", "3b", 0, 0, 0.5], ["Se", "6c", 0, 0, 0.2325], ["O", "6c", 0, 0, 0.2962], ["O", "18f", 0.0002, 0.3542, 0.1206]], "relaxed_in": "r²SCAN", "starting_structure": "a calculated one from the Alexandria database"}, "ground_state": {"method": "r²SCAN", "program": "dft", "energy_above_hull_meV_per_atom": 50, "magnetic_order": "ferromagnetic", "kind_of_order_is_decided_in_this_method": false}, "notes_on_the_results": {"notes": ["The conduction band comes within 0.02 eV of its bottom at the zone-boundary point k = (0.5, 0, 0.5) too.", "The gap of these bands, 0.74 eV, is well under HSE06's, 1.51, but HSE06 can overstate the gaps of such compounds, so either may be the nearer.", "The remaining notes are on the crystal's structure and ground state.", "The magnetic order is undecided, since the lowest states are too close to rank with confidence.", "The gap depends on the order: in r²SCAN and on the same k-points, another state, with opposed spins and no net moment, has a gap that is 0.06 eV wider.", "Without a U, the gap in r²SCAN of a compound with moments on an open d shell can be several times too narrow."], "on_the_method": {"known_error": "We have no test on magnets or on bands as narrow as its electrons' and holes', whose masses depend strongly on the functional, and whose real carriers often hop as small polarons."}}, "run_times": {"this_property": ["r²SCAN single point with band energies, 6 runs (12 atoms, 256 k-points, spin-polarised): from 13 s (bands at 2 k-points) to 25 s (bands at 262 k-points) on 16 vCPUs (Intel Xeon), summing to 2.2 min.", "BoltzTraP2, band interpolation and Boltzmann transport (12 atoms, 4 bands, 556 irreducible k-points): 6 s on 4 vCPUs (Intel Xeon).", "Together these used 35 vCPU-minutes."]}}